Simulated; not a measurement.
{"formula": "WN2", "space_group": "P6_422", "property": "electric field gradients and quadrupole couplings", "method": {"name": "r²SCAN", "program": "dft", "known_error": "In our tests on 74 crystals, 83 quadrupole couplings of various elements lay typically 10% from the measured ones, and within 25% four times in five, though small ones can be far off."}, "notes": ["The gradients are for atoms at rest. Vzz is the tensor's principal value of largest size. A coupling is the size of eQVzz/h, for the isotope's tabulated quadrupole moment Q (Stone, IAEA, INDC(NDS)-0833, 2021).", "Spin–orbit coupling is left out, which can move the gradients at and beside W. In our tests it moved some heavy elements' by next to nothing, and Bi's in Bi₂Se₃ by over half.", "We haven't compared a gradient at W with measurement, so the known error doesn't cover it.", "The remaining notes are on the crystal's structure and ground state.", "The gap in r²SCAN is typically 20 to 30% too narrow, by our tests."], "caution": "The crystal's structure or ground state is in some doubt; see the notes after the results.", "values": {"sites": {"W": {"Vzz_1e21_V_per_m2": 1.7, "asymmetry": 0.05}, "N": {"Vzz_1e21_V_per_m2": -0.84, "asymmetry": 0.13, "Vzz_axis": "at 13° to its shortest bond (to W)", "isotope": "14N", "quadrupole_coupling_size_MHz": 0.416, "highest_NQR_line_MHz": 0.325}}}, "structure": {"cell": {"a": 5.807, "c": 6.391}, "sites": [["W", "3c", 0.5, 0, 0], ["N", "6j", 0.2112, 0.4224, 0.5]], "relaxed_in": "r²SCAN", "starting_structure": "a calculated one from the Materials Project"}, "ground_state": {"method": "r²SCAN", "program": "dft", "energy_above_hull_meV_per_atom": 173, "magnetic_order": "none"}, "notes_on_the_results": {"notes": ["Among the atoms of N, Vzz lies along 6 different directions.", "By Löwdin's projections, N's p orbital along the axis of Vzz holds 1.34 electrons, and the two across it 1.41 each on average. These counts move charge from anions to cations, so they compare only between sites with like neighbours, and to about 0.03 electron. In our tests an imbalance of under 0.2 electron followed the gradient poorly.", "The remaining notes are on the crystal's structure and ground state.", "Another structure of this formula, one from the Materials Project in space group P6_3/mmc, lies 66 meV per atom below the crystal."]}, "run_times": {"this_property": ["r²SCAN single point with electric field gradients (9 atoms, 294 k-points): 10 s on 4 vCPUs (AMD EPYC).", "r²SCAN single point (9 atoms, 294 k-points): 13 s on 4 vCPUs (AMD EPYC).", "Together these used 92 vCPU-seconds."]}}